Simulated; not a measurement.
{"stack_from_the_bottom_up": "Ir2Si-terminated IrSi(101) | about 3 O atoms per nm² | Ir2Si-terminated IrSi(101)", "subject": "The electrical resistance and the adhesion of a join that holds foreign atoms, such as an etch, a precursor or the air leaves, as at the floor of a via in a chip's wiring.", "series": ["Conductors on both sides of about 3 O atoms per nm² (what changes is the conductor)", "O between two crystals of Ir2Si-terminated IrSi(101) (what changes is its amount)"], "method": {"structure": "Plane-wave PAW r²SCAN in our DFT code, at 0 K, with a smooth cutoff centred on 570 eV and no spin–orbit coupling. The slab has 144 atoms and 82 Å², with vacuum beyond it and a dipole correction. Its crystals share one plane lattice, at which each bulk was relaxed along the normal. Each lead's outer planes keep that bulk's spacing, and the upper ones move as one block. The rest was relaxed with 10 k-points in the plane and 0.2 eV of Gaussian smearing, without spin.", "search": "The learned potentials PET-MAD-XS and PET-MAD proposed forms, in 1,260 relaxations and short anneals. Those varied each crystal's translation and twin, the foreign atoms' places, those of a compound's unlike atoms, and the number of each lead's atoms at its face (by whole formula units), which come from or go to its bulk. 2 of 4 independent searches ended within 0.01 J/m² of PET-MAD's lowest. r²SCAN relaxed 12 forms, and the lowest that kept both leads' crystals whole is given. The faces, their orientation and the repeat were chosen, and the foreign atoms were kept at the join and from forming a gas's molecules, so their loss wasn't tried.", "resistance": "Landauer transmission at zero bias between two semi-infinite perfect crystals, from plane-wave PAW DFT in our DFT code, in r²SCAN, PBEsol, LAK (the meta-GGA of Lebeda, Aschebrock and Kümmel) and PBEsol+SOC (with spin–orbit coupling), all on one structure. The junction's potential comes from a slab of 252 atoms, with about 15 Å or more of each crystal, k-points that span 38 Å or more, a Gaussian smearing of 0.1 eV and no search for lower electronic states. Each crystal's potential comes from a bulk run of its own. The plane waves fade out smoothly around 570 eV in r²SCAN, 510 eV in PBEsol, 570 eV in LAK and 510 eV in PBEsol+SOC. The conductance per area, G, is averaged over the electrons' energies at 300 K, with the atoms at rest, and is summed over 586 inequivalent k-points in r²SCAN, which the program refined. With G₁ and G₂ the perfect crystals' ballistic conductances, the specific resistance is 1/G − (1/G₁ + 1/G₂)/2, a formula that takes the arriving electrons' directions to be randomised. 1 fΩ m² is 10⁻¹⁵ Ω m².", "adhesion": "The work of separation is the least that was found for a cut at the join, with the foreign atoms free to take any place on either face, so a fast crack may need more. The leads' atoms only relax after each such move, though that can rebuild a face. None comes from or goes to the bulk on parting, so the faces keep any vacancies of the join. The potentials relaxed 878 partings, and r²SCAN their best 6. Those came from two independent searches, whose works differed by 0.20 J/m² (5.9%). They tried other places for the foreign atoms only in cuts that ran among them or within about a plane of the nearest, though then from any depth, and only relaxed the other cuts. Each half keeps the stack's plane lattice, and was shaken and relaxed by r²SCAN, with no other search for reconstructions. The energies are single points with 20 k-points and 0.15 eV of smearing, extrapolated to none, each with a search for lower electronic states, which tries other magnetic orders in r²SCAN only. PBEsol and RPBE use r²SCAN's structures, scaled evenly to their own mean volume of the two leads."}, "checks_and_errors": {"resistance": "This method missed its lab check. On sharp joins of 27 pairs of elemental metals, the main method differed from the resistances measured in cold, mostly sputtered multilayers by a factor of 1.8 on average, with 16 too high, and several off by over threefold. A magnet counted by a quarter of the sum of its two spins' resistances. Without the 4 pairs that mix most in those samples the mean factor was 1.6. Where two pairs' measurements differ by over 75%, it ordered them rightly 83% of the time. Through a layer of h-BN it was many orders of magnitude under the one measurement, whose transferred sheet may not have been in clean contact. We found no usable measurement for a conducting liner, a residue or a compound's join. As a second code, SIESTA with TBtrans repeated 88 of our smaller junctions in PBEsol, on the same structures and by the same formula. Of those, 53 had a liner or residue, and 81 were drawn at random. It gave no result on 2 more. It hadn't finished 2 more. Our DFT code's whole resistance differed from SIESTA's by a median 1.9%, and by at most 17%.", "adhesion": "Works of adhesion missed our lab check, on 12 similar pairs, nearly all with Cu. Clean cells at 0 K differed from the measurements, most of which were made hot, by 99% of their size on average (10 too high).", "our_tests_of_these_stacks": "In 12 stacks, longer leads with refined k-points moved the resistance by under 4%, but by 9% through graphene. In eight, denser k-points moved the work by under 1%. The structure is far less sure. Nearly tied forms have differed twofold in resistance. In ten such joins a repeat of 1.6 to 2 times the area, with nearly the same amount, changed the resistance by a median 11% and by up to 33%. It changed the work by a median 11% and by up to 43%, except that the weakest join's doubled. Those changes include any misses of the searches. In 12 drawn at random, a search of twice the effort from another seed ended over 0.01 J/m² lower twice and higher twice, by up to 0.09 J/m² (about 4% of a typical work). ", "limits": "A join with foreign atoms is in the lowest form that was found with the conductors' faces free to rearrange, and not as a process would leave it. Leads of one conductor are aligned or twinned, so their clean join has no ordinary grain boundary and little or no resistance, whereas two conductors' has its own. The repeat is too small for wide islands. Semilocal functionals can make an oxide or a halide conduct too well."}, "layers_in_r²SCAN": {"lower IrSi": {"crystal": "MnP type", "axes_of_its_indices_A": [5.5, 3.3, 6.3], "surface_cells": 3, "principal_strains_in_the_plane_percent": [0.0, 0.0], "strain_along_the_normal_percent": 0.0}, "O": {"atoms": {"O": 2}, "atoms_per_nm2": 2.4, "range_of_their_heights_A": 2.43}, "upper IrSi": {"crystal": "MnP type", "axes_of_its_indices_A": [5.5, 3.3, 6.3], "surface_cells": 3, "principal_strains_in_the_plane_percent": [0.0, 0.0], "strain_along_the_normal_percent": 0.0, "least_angle_between_its_closest_rows_and_those_of_the_crystal_below_deg": 0, "orientation": "the lower lead's"}, "the_conductor's_atoms_at_the_join_beyond_two_perfect_faces": -2}, "resistance": {"by_method": {"r²SCAN": {"specific_resistance_fOhm_m2": 6.9, "conductance_per_fOhm_m2": 0.09119, "perfect_crystal's_ballistic_conductance_per_fOhm_m2": 0.246, "percent_of_channels_reflected": 62.9, "program's_estimate_of_the_k_sum's_error_in_the_conductance_percent": 1.0}, "PBEsol": {"specific_resistance_fOhm_m2": 5.92, "conductance_per_fOhm_m2": 0.1016, "perfect_crystal's_ballistic_conductance_per_fOhm_m2": 0.255, "percent_of_channels_reflected": 60.1, "change_in_the_resistance_on_every_other_k_point_percent": -2.9}, "LAK": {"specific_resistance_fOhm_m2": 7.75, "conductance_per_fOhm_m2": 0.08338, "perfect_crystal's_ballistic_conductance_per_fOhm_m2": 0.236, "percent_of_channels_reflected": 64.6, "program's_estimate_of_the_k_sum's_error_in_the_conductance_percent": 1.0}, "PBEsol+SOC": {"specific_resistance_fOhm_m2": 6.19, "conductance_per_fOhm_m2": 0.09778, "perfect_crystal's_ballistic_conductance_per_fOhm_m2": 0.248, "percent_of_channels_reflected": 60.5, "change_in_the_resistance_on_every_other_k_point_percent": -0.8}}, "range_across_methods_as_percent_of_their_mean": 27.3, "what_it_adds_to_a_via_of_10_by_10_nm_in_r²SCAN_ohm": 69.0}, "adhesion": {"the weakest cut": {"work_of_separation_J_m2": {"r²SCAN": 3.33, "PBEsol": 3.48, "RPBE": 2.62}, "O_atoms_on_each_half": {"lower": 0, "upper": 2}, "outer_layers_of_each_relaxed_half_ending_at_its_face": {"lower": "3 Si / 6 Ir + 6 Si (over 0.7 Å) / 6 Ir + 6 Si", "upper": "6 Ir + 6 Si (over 0.9 Å) / 5 Ir + 5 Si (over 0.8 Å) / 2 O"}, "work_functions_of_the_parted_faces_in_r²SCAN_eV": {"lower half": 5.21, "upper half": 5.53}}}, "other_low_forms": [{"r²SCAN_energy_over_the_given_form_J_m2": 0.036, "r²SCAN_specific_resistance_fOhm_m2": 6.68, "doubts": ["Some of these results are doubtful; see the notes after them."], "notes_on_the_results": {"doubts": ["In r²SCAN: a crystal's potential in the slab strays from its bulk's by over 0.15 eV somewhere, so the slab may be too short."]}}, {"r²SCAN_energy_over_the_given_form_J_m2": 0.061, "r²SCAN_specific_resistance_fOhm_m2": 5.68, "doubts": ["Some of these results are doubtful; see the notes after them."], "notes_on_the_results": {"doubts": ["In r²SCAN: a crystal's potential in the slab strays from its bulk's by over 0.15 eV somewhere, so the slab may be too short."]}}], "with_copper_for_comparison": {"Cu(111) | about 3 O atoms per nm² | Cu(111)": {"specific_resistance_fOhm_m2": {"r²SCAN": 0.345, "PBEsol": 0.337, "LAK": 0.352}, "work_of_separation_J_m2": {"r²SCAN": 2.54, "PBEsol": 2.65, "RPBE": 1.66}}}, "bonds_and_charges_in_r²SCAN": {"O": {"its_atoms": {"O": {"atoms": 2, "mean_bader_charge_e": -1.56, "mean_hirshfeld_moment_muB": 0.0}}, "their_neighbours": {"O-O": {"shortest_A": 2.47}, "O-Si": {"shortest_A": 1.72, "within_2.12_A": {"for_each_atom": 2.0, "mean_A": 1.72}}, "O-Ir": {"shortest_A": 2.08, "within_2.48_A": {"for_each_atom": 1.0, "mean_A": 2.12}}}, "the_leads'_atoms_within_its_range_of_heights": {"Ir": {"atoms": 5, "mean_bader_charge_e": -1.36, "mean_hirshfeld_moment_muB": 0.0}, "Si": {"atoms": 5, "mean_bader_charge_e": 1.41, "mean_hirshfeld_moment_muB": 0.0}}, "the_leads'_atoms_that_it_touches_beyond_that_range": {"Si": {"atoms": 4, "mean_bader_charge_e": 1.74, "mean_hirshfeld_moment_muB": 0.0}, "Ir": {"atoms": 2, "mean_bader_charge_e": -0.97, "mean_hirshfeld_moment_muB": 0.0}}}, "the leads' deeper relaxed planes": {"lower IrSi": {"Si": {"atoms": 10, "mean_bader_charge_e": 1.35, "mean_hirshfeld_moment_muB": 0.0}, "Ir": {"atoms": 11, "mean_bader_charge_e": -1.33, "mean_hirshfeld_moment_muB": 0.0}}, "upper IrSi": {"Si": {"atoms": 12, "mean_bader_charge_e": 1.34, "mean_hirshfeld_moment_muB": 0.0}, "Ir": {"atoms": 12, "mean_bader_charge_e": -1.31, "mean_hirshfeld_moment_muB": 0.0}}}, "net_bader_charge_e_per_nm2": {"O": -3.8}}, "notes": ["From the bottom up, the repeat's layers of atoms around the O are 3 Si / 6 Ir + 3 Si / 6 Ir + 6 Si + 1 O (over 1.4 Å) / 5 Ir + 5 Si (over 0.8 Å) / 1 O / 6 Ir + 3 Si / 3 Si / 6 Ir + 6 Si (over 0.9 Å), with 0.7, 2.1, 1.9, 1.4, 0.6, 0.7 and 1.5 Å between their mean heights. The plane there that the fewest bonds between the leads' atoms cross has 80% as many as in the lower crystal, counting a bond as fading from 2.48 to 2.76 Å.", "On parting, 6 Si of the leads moved by over 1 Å (up to 2.0), and the work includes whatever that rebuilding gains.", "In r²SCAN, PBEsol, LAK and PBEsol+SOC: a crystal's potential in the slab strays from its bulk's by over 0.15 eV somewhere, so the slab may be too short."], "structure": {"about": "The relaxed slab. Its first 36 atoms and its next 36 are perfect crystal, which the lower and the upper lead continue.", "cell_A": [[8.978, 0.0, 0.0], [-3.537, 9.0969, 0.0], [0.0, 0.0, 37.0]], "atoms_A": [["Si", 4.216, 8.62, 11.39], ["Si", 6.574, 2.556, 11.39], ["Si", 5.395, 5.588, 11.39], ["Si", 0.869, 7.319, 10.866], ["Si", 3.227, 1.255, 10.866], ["Si", 2.048, 4.287, 10.866], ["Ir", 3.098, 6.441, 10.664], ["Ir", 5.456, 0.376, 10.664], ["Ir", 4.277, 3.408, 10.664], ["Ir", -1.4, 6.437, 10.652], ["Ir", 0.958, 0.372, 10.652], ["Ir", -0.221, 3.405, 10.652], ["Ir", 0.996, 5.623, 8.959], ["Ir", -0.183, 8.656, 8.959], ["Ir", 2.175, 2.591, 8.959], ["Ir", 5.476, 5.62, 8.947], ["Ir", 4.297, 8.652, 8.947], ["Ir", 6.655, 2.587, 8.947], ["Si", -1.274, 4.741, 8.745], ["Si", -2.452, 7.773, 8.745], ["Si", -0.095, 1.709, 8.745], ["Si", 4.358, 3.44, 8.221], ["Si", 3.179, 6.472, 8.221], ["Si", 5.537, 0.408, 8.221], ["Si", 0.795, 7.29, 7.238], ["Si", 3.153, 1.226, 7.238], ["Si", 1.974, 4.258, 7.238], ["Si", 6.427, 5.989, 6.714], ["Si", 5.248, 9.022, 6.714], ["Si", 7.606, 2.957, 6.714], ["Ir", -0.323, 5.111, 6.511], ["Ir", -1.502, 8.143, 6.511], ["Ir", 0.856, 2.078, 6.511], ["Ir", 4.157, 5.107, 6.5], ["Ir", 2.978, 8.139, 6.5], ["Ir", 5.336, 2.075, 6.5], ["Si", 2.563, 2.729, 24.843], ["Si", 1.384, 5.761, 24.843], ["Si", 0.205, 8.794, 24.843], ["Si", 5.91, 4.03, 25.368], ["Si", 4.731, 7.062, 25.368], ["Si", 7.088, 0.998, 25.368], ["Ir", 3.681, 4.909, 25.57], ["Ir", 2.502, 7.941, 25.57], ["Ir", 4.86, 1.877, 25.57], ["Ir", -0.799, 4.912, 25.581], ["Ir", -1.978, 7.945, 25.581], ["Ir", 0.38, 1.88, 25.581], ["Ir", 5.783, 5.726, 27.275], ["Ir", 4.604, 8.758, 27.275], ["Ir", 6.962, 2.694, 27.275], ["Ir", 1.303, 5.73, 27.286], ["Ir", 0.124, 8.762, 27.286], ["Ir", 2.482, 2.697, 27.286], ["Si", -0.926, 6.609, 27.488], ["Si", 1.432, 0.544, 27.488], ["Si", 0.253, 3.576, 27.488], ["Si", 2.421, 7.91, 28.013], ["Si", 4.779, 1.845, 28.013], ["Si", 3.6, 4.877, 28.013], ["Si", 5.984, 4.059, 28.995], ["Si", 4.805, 7.091, 28.995], ["Si", 7.163, 1.027, 28.995], ["Si", 0.352, 5.36, 29.52], ["Si", -0.827, 8.392, 29.52], ["Si", 1.531, 2.328, 29.52], ["Ir", -1.877, 6.239, 29.722], ["Ir", 0.481, 0.174, 29.722], ["Ir", -0.698, 3.206, 29.722], ["Ir", 2.622, 6.242, 29.733], ["Ir", 4.98, 0.178, 29.733], ["Ir", 3.801, 3.21, 29.733], ["Ir", -1.096, 8.321, 17.276], ["Ir", 0.088, 5.247, 17.272], ["Ir", 3.286, 8.232, 17.285], ["Ir", 5.924, 2.025, 17.222], ["Ir", 4.596, 5.485, 17.243], ["Si", 5.609, 7.594, 17.0], ["Si", 6.78, 4.315, 17.052], ["Si", 2.256, 6.117, 16.577], ["Si", 4.634, 0.019, 16.532], ["Si", 4.082, 3.288, 16.56], ["Si", 2.297, 0.909, 15.593], ["Si", 1.125, 3.919, 15.587], ["Si", -0.203, 6.896, 15.53], ["Si", 4.201, 8.725, 15.07], ["Si", 6.693, 2.491, 15.026], ["Si", 5.636, 5.724, 15.001], ["Ir", -2.5, 8.027, 14.8], ["Ir", -0.13, 1.68, 14.622], ["Ir", -1.192, 4.57, 14.815], ["Ir", 2.036, 7.715, 14.777], ["Ir", 4.406, 1.701, 14.828], ["Ir", 3.248, 4.784, 14.852], ["Ir", 4.447, 6.97, 13.109], ["Ir", 6.739, 0.87, 13.066], ["Ir", 5.611, 3.919, 13.116], ["Ir", -0.109, 6.9, 13.119], ["Ir", 2.339, 0.872, 13.087], ["Ir", 1.111, 3.996, 13.1], ["Si", 2.189, 6.091, 12.903], ["Si", 0.971, 9.063, 12.897], ["Si", 3.318, 3.05, 12.916], ["Si", -1.204, 4.759, 12.377], ["Si", -2.368, 7.816, 12.372], ["Si", -0.033, 1.733, 12.318], ["Ir", -1.219, 3.174, 18.994], ["Ir", -2.248, 6.109, 18.97], ["Ir", 5.444, 8.911, 19.016], ["Ir", 3.659, 3.145, 18.999], ["Ir", 2.232, 5.908, 19.004], ["Ir", 4.499, 0.162, 18.976], ["Si", 1.057, 3.837, 19.109], ["Si", 0.065, 6.992, 19.172], ["Si", 2.159, 0.867, 19.09], ["Si", 4.592, 5.254, 19.692], ["Si", 3.216, 8.248, 19.756], ["Si", 5.731, 2.189, 19.69], ["Si", 8.059, 1.371, 20.602], ["Si", 6.988, 4.494, 20.734], ["Si", 5.74, 7.414, 20.733], ["Si", 2.58, 2.714, 21.249], ["Si", 1.239, 5.659, 21.222], ["Si", 0.077, 8.817, 21.196], ["Ir", 0.309, 3.427, 21.397], ["Ir", -0.931, 6.689, 21.43], ["Ir", 1.392, 0.614, 21.387], ["Ir", 4.809, 3.594, 21.505], ["Ir", 3.559, 6.526, 21.432], ["Ir", 5.854, 0.61, 21.447], ["Ir", 2.347, 4.391, 23.14], ["Ir", 1.179, 7.423, 23.122], ["Ir", 3.529, 1.364, 23.141], ["Ir", 6.905, 4.436, 23.144], ["Ir", 5.672, 7.439, 23.139], ["Ir", 8.021, 1.335, 23.123], ["Si", 4.632, 5.276, 23.345], ["Si", 3.434, 8.299, 23.306], ["Si", 5.827, 2.261, 23.351], ["Si", -0.996, 6.588, 23.866], ["Si", 1.347, 0.522, 23.856], ["Si", 0.173, 3.529, 23.854], ["O", 1.72, 2.394, 18.441], ["O", 1.308, 2.256, 16.014]]}, "run_times": ["r²SCAN relaxation of a bulk crystal, in our DFT code (8 atoms): 45 s on 8 vCPUs (AMD EPYC).", "r²SCAN relaxation of the bulk crystals on their common plane lattice, in our DFT code (8 atoms): 128 s on 16 vCPUs (Intel Xeon).", "search for the stack's forms with the learned potentials PET-MAD-XS and PET-MAD, 4 runs (144 atoms): 2,596 to 5,613 s each on 16 vCPUs (AMD EPYC, Intel Xeon).", "r²SCAN relaxation of the stack, in our DFT code, 12 runs (142 to 146 atoms): 37 to 44 s each on one H100.", "r²SCAN single point of a strained bulk crystal, in our DFT code (8 atoms): 894 s on 16 vCPUs (Intel Xeon).", "r²SCAN single point, in our DFT code, 3 runs (144 atoms): 214 to 278 s each on one H100.", "search for the weakest cut with the learned potentials PET-MAD-XS and PET-MAD, 2 runs (144 atoms): 429 to 500 s each on 16 vCPUs (AMD EPYC, Intel Xeon).", "r²SCAN relaxation of one of the parted halves, in our DFT code, 12 runs (60 to 84 atoms): 132 to 703 s each on 16 vCPUs (AMD EPYC, Intel Xeon).", "r²SCAN single point, in our DFT code, 2 runs (60 to 84 atoms): 2,614 to 3,199 s each on 16 vCPUs (AMD EPYC).", "PBEsol relaxation of a bulk crystal, in our DFT code (8 atoms): 86 s on 16 vCPUs (Intel Xeon).", "PBEsol single point, in our DFT code, 2 runs (60 to 84 atoms): 338 to 639 s each on 16 vCPUs (AMD EPYC, Intel Xeon).", "RPBE relaxation of a bulk crystal, in our DFT code (8 atoms): 26 s on 16 vCPUs (AMD EPYC).", "RPBE single point, in our DFT code, 2 runs (60 to 84 atoms): 1,676 to 2,474 s each on 16 vCPUs (Intel Xeon).", "PBEsol single point, in our DFT code (144 atoms): 38 s on one H100.", "RPBE single point, in our DFT code (144 atoms): 86 s on one H100.", "r²SCAN transmission in our DFT code, 5 runs (252 atoms): 156 to 563 s each on one H100.", "PBEsol transmission in our DFT code (252 atoms): 129 s on one H100.", "LAK transmission in our DFT code, 2 runs (252 atoms): 157 to 531 s each on one H100.", "PBEsol+SOC transmission in our DFT code (252 atoms): 1,181 s on one H100."]}